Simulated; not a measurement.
{"material": "amorphous Fe₆₅Al₂₀B₁₅", "nominal_atomic_percent": {"Al": 20.0, "B": 15.0, "Fe": 65.0}, "how_its_cells_were_made": "The learned potential PET-OMat-S 1.0 cooled 4 melts of about 100 atoms (starting temperature 2400 to 2600 K) at 67 to 72 K/ps, with its pressure corrected to DFT's, to 45% of their starting temperature, and then to 300 K in a few ps. VASP, in r²SCAN at one k-point, with collinear spin from a ferromagnetic start, then relaxed each glass's atoms and volume at 0 K. So fast a quench leaves more disorder than a real glass has, and the composition may really crystallise or unmix.", "cell": "Number 1 of 4. One cell's values scatter about the glass's.", "atoms_in_the_cell": {"Al": 19, "B": 15, "Fe": 63}, "structure": {"method": "A learned potential's quench, relaxed in r²SCAN by VASP.", "cubic_cell_side_angstrom": 10.297, "positions_angstrom": {"Al": [[4.65, 2.32, 9.1], [5.94, 7.61, 0.53], [4.36, 7.92, 4.66], [2.39, 8.43, 2.75], [2.28, 1.88, 4.39], [1.39, 3.15, 6.33], [7.71, 9.07, 2.72], [5.86, 1.05, 6.03], [3.11, 4.55, 7.74], [0.76, 7.48, 0.83], [8.53, 7.68, 6.96], [7.14, 3.01, 2.43], [9.51, 5.42, 10.04], [5.55, 5.69, 5.22], [0.74, 9.92, 8.67], [3.54, 0.83, 2.42], [0.99, 6.11, 6.76], [3.7, 3.96, 5.17], [2.08, 9.96, 0.61]], "B": [[8.3, 2.87, 5.0], [5.74, 5.38, 9.83], [9.58, 0.17, 3.36], [6.95, 9.44, 6.7], [4.52, 8.84, 8.99], [9.28, 5.67, 7.78], [4.1, 7.13, 2.09], [1.15, 6.48, 3.18], [9.82, 3.09, 9.43], [6.57, 2.56, 7.82], [8.26, 6.71, 2.88], [6.52, 1.48, 0.43], [2.66, 8.88, 5.96], [10.07, 0.26, 6.56], [0.85, 3.85, 2.22]], "Fe": [[10.14, 7.51, 8.76], [9.48, 4.11, 6.08], [2.32, 5.7, 1.6], [8.13, 1.53, 6.69], [1.95, 0.51, 6.61], [7.66, 1.11, 4.12], [6.66, 3.58, 10.01], [8.56, 7.57, 0.78], [1.94, 6.16, 9.32], [10.16, 1.89, 7.78], [1.29, 4.53, 4.11], [3.36, 7.86, 0.28], [1.74, 7.38, 4.89], [7.56, 7.45, 4.74], [6.08, 6.81, 2.97], [6.1, 0.7, 2.35], [0.81, 1.67, 2.34], [5.63, 4.57, 7.79], [1.23, 3.88, 0.27], [3.81, 10.27, 4.73], [7.4, 6.23, 8.91], [7.39, 5.38, 1.34], [2.08, 2.36, 8.57], [8.16, 1.68, 9.41], [7.7, 4.92, 4.01], [6.14, 0.49, 8.45], [0.55, 4.36, 8.27], [9.87, 5.58, 2.21], [6.67, 8.56, 8.69], [4.96, 2.07, 4.0], [8.53, 1.15, 1.73], [4.95, 2.67, 1.3], [1.05, 9.88, 4.49], [3.67, 4.32, 10.09], [10.02, 8.11, 3.23], [4.8, 5.42, 1.34], [9.51, 3.39, 3.45], [10.07, 1.63, 4.97], [0.52, 8.63, 6.52], [4.56, 6.7, 8.76], [3.48, 6.66, 6.49], [8.66, 9.85, 8.09], [6.19, 9.44, 4.63], [4.89, 8.99, 2.45], [3.38, 5.92, 3.68], [3.28, 0.25, 8.74], [3.79, 2.02, 6.73], [5.34, 4.32, 3.3], [2.52, 8.25, 8.04], [9.95, 9.67, 1.33], [4.81, 0.03, 0.3], [5.99, 7.38, 6.8], [8.8, 9.56, 5.24], [8.25, 3.82, 8.17], [4.58, 9.36, 6.89], [0.3, 1.37, 10.3], [9.28, 3.34, 1.08], [6.5, 3.39, 5.73], [7.61, 5.52, 6.47], [3.01, 3.54, 2.53], [2.76, 1.99, 0.47], [9.73, 6.19, 4.65], [7.42, 9.85, 0.32]]}}, "density": {"method": "The volume that VASP's r²SCAN gave after the learned potential's quench.", "known_error": "Against 31 measured amorphous metals it was 3% high on average, and its root-mean-square error in a change was 9%.", "g_per_cm3": 6.38}}